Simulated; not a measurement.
{"formula": "GeSi", "space_group": "F-43m", "property": "point defect", "of": {"defect": "Ge vacancy"}, "method": {"name": "r²SCAN supercell at one k-point, searched from several starting structures in PBEsol, corrected for its size, and set against HSE06's band edges", "program": "VASP 6.6.1, with our DFT code for the band edges and the permittivity, and pydefect 0.10.1 for the correction", "known_error": "Seven anion vacancies' levels were 0.6 eV from measured ones on average; formation energies were 0.5 eV off for Schottky and Frenkel pairs, nearly all in halides, and a like calculation of neutral oxygen vacancies was 0.8 eV off."}, "caution": "Some of these results are doubtful; see the notes after them.", "values": {"host_band_gap_eV": 1.1, "stable_charges": [0, -1, -2], "transition_levels": [{"charges": "0/-1", "above_valence_band_eV": null, "below_conduction_band_eV": null}, {"charges": "-1/-2", "above_valence_band_eV": 0.59, "below_conduction_band_eV": 0.51}], "formation_energy_with_fermi_level_at_valence_band_top_eV": {"+2": 4.08, "0": null, "-1": 3.73, "-2": 4.32, "-3": 5.49, "-4": 7.04}, "formation_energy_with_fermi_level_in_mid_gap_eV": 3.18, "growth_for_these_energies": {"favours_the_defect": "most", "chemical_potentials_from_elements_at_0_K_eV": {"Ge": 0.0}, "in_equilibrium_with": ["the phases into which the crystal would decompose, in its place", "elemental Ge"]}, "unpaired_electrons": {"0": 0, "-1": 1, "-2": 0}}, "structure": {"cell": {"a": 5.545}, "sites": [["Ge", "4a", 0, 0, 0], ["Si", "4c", 0.25, 0.25, 0.25]], "relaxed_in": "r²SCAN", "starting_structure": "a calculated one from the Materials Project"}, "ground_state": {"method": "r²SCAN", "program": "our DFT code", "energy_above_hull_meV_per_atom": 13, "magnetic_order": "none"}, "notes_on_the_results": {"notes": ["Charges from +4 to −4 were calculated, in a supercell of 54 atoms whose images lie 11.8 Å apart. There, at one mean-value k-point, away from Γ, VASP relaxed 29 defect structures with PBEsol, and then, with r²SCAN, the best at each charge that the defect held. A relaxation stops, often at its first step in the second functional, once it is predicted to gain under 4 meV more in the first or 8 meV in the second, and that gain is counted. One that runs out of steps may have up to 50 meV left. The size correction (after Kumagai and Oba) uses a static permittivity of 13.0.", "Aligned by the mean electrostatic potential, HSE06's valence-band top lies 0.20 eV below r²SCAN's, and its conduction-band bottom 0.13 eV above r²SCAN's, whose gap is 0.78 eV with the supercell's settings. Unless it is said below, a deep level stays put while those edges move, so its depth changes by that edge's shift.", "At a charge of 0 and −1 the hole has a wide orbital made of the band's own states, so that hole's energy is counted from the valence-band top, and moves with it from r²SCAN to HSE06.", "At a charge of 0, one Si atom nearby moves 2.2 Å, into the empty site, and then has 3 Si at 2.36 to 2.39 Å. At a charge of −1, with one unpaired electron and 58% of the atoms' spin on three Ge and one Si, one Si atom nearby moves 2.1 Å, into the empty site, and then has 3 Si at 2.39 Å. At a charge of −2, one Si atom nearby moves 2.0 Å, into the empty site, and then has 3 Si at 2.40 Å.", "At a charge of +2 it or the atoms near it can rearrange, but the best such structure that was found misses being stable by 0.68 eV where it comes nearest: its 4 nearest Si (at first 2.40 Å away) move by 0.1 to 0.3 Å outwards.", "These energies put the crystal 13 meV per atom above its competing phases of other formulas, which is within the functional's error, so it is taken as level with them, which narrows the chemical potentials' range or fixes them.", "The following capture's numbers are only for information, and aren't settled, since a carrier has a wide orbital, which so small a cell confines. At a charge of −2 the defect can capture a hole from the valence-band top, which frees 0.59 eV. The atoms then move, by 2.4 amu^½ Å in mass-weighted distance, and give 0.15 eV to phonons, so the emission peaks at 0.45 eV. By the forces that set off that motion, the phonons' mean energy is 23 meV, and so the Huang–Rhys factor is 6.3. That makes the band 0.14 eV wide at half its height in the cold, and 0.21 eV at 300 K. The two states' parabolas cross 0.34 eV up, which is the classical barrier to capture without light. Any error in HSE06's gap passes into these energies.", "These numbers aren't settled, and are only for information. With the Fermi level at the valence-band top, the formation energy came out at 3.40 eV at a charge of 0. Counted from the valence-band top, the runs put the level (0/−1) at 0.33 eV.", "With the Fermi level at the valence-band top, the formation energy is 3.67 eV at a charge of +1. By these runs that charge is never stable, and in a larger cell the defect may not keep it.", "The energy at a charge of 0 and the levels beside it aren't settled, since they turn on whether one of its orbitals shifts with a band edge from r²SCAN to HSE06. The size correction reaches 2.5 eV, so the energy at a charge of −3 and −4 is less sure. At a charge of 0, −1 and −2 it has in effect become Si on Ge's site beside a vacancy of Si. No barrier to that change was calculated, so a plain vacancy may persist, with other levels. Only the nearest neighbours are listed, so longer bonds may be left out.", "Another form of this crystal is 5 meV per atom lower, so this one may be unstable to a distortion that this supercell can't hold.", "The remaining notes are on the crystal's structure and ground state.", "At its size, the gap in r²SCAN is typically 20 to 40% too narrow, by our tests, and can be under half the real one."]}, "run_times": {"this_property": ["Our DFT code, r²SCAN single point (2 atoms, 6×6×6 k-mesh): 2 s on 4 vCPUs (AMD EPYC 9R05).", "Our DFT code, HSE06 single point with band energies (2 atoms, 7×7×7 k-mesh, bands at 2 k-points): 6 s on 16 vCPUs (AMD EPYC).", "Our DFT code, r²SCAN single point with band energies (2 atoms, 432 k-points, bands at 4 k-points): 3 s on 4 vCPUs (Intel Xeon 6975P-C).", "Our DFT code, r²SCAN DFPT Γ-point phonons, permittivity and Born charges with their ground state (2 atoms, 7×7×7 k-mesh, 10×10×10 k-mesh for the density and further k-points of its own for the field's response): 12 s on 4 vCPUs (Intel Xeon 6975P-C).", "pydefect, finite-size charge corrections, 33 runs: 1 to 3 s each on 4 vCPUs, summing to 75 s.", "Its runs, timed or not, include those on the perfect crystal, and any on an element, but not those behind its hull of competing phases."]}}